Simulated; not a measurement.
{"formula": "BaSiO3", "space_group": "R-3m", "property": "dielectric response", "method": {"name": "r²SCAN perturbation theory, at 0 K", "program": "dft", "known_error": "In our tests against measurements, in r²SCAN, electronic permittivities of main-group and closed-shell compounds were typically 4% too high (65 crystals), and static ones from 20 to 40 were 16% off (20, mostly measured at room temperature)."}, "notes": ["The indices and the reflectance, at normal incidence, hold well below the gap and above the vibrations, and the polarisability is by Clausius and Mossotti's relation. A single permittivity is a mean over directions, and the single index and the reflectance follow from the mean electronic permittivity. The principal indices are listed lowest first, and the birefringence is their spread.", "Tensors have x along a and y in the plane of a and b, and a Born tensor is that of the atom at its site's listed position, with a row for each direction of the field. An element's sites are numbered in the structure's order.", "The listed frequencies are harmonic, at Γ and transverse, with each degenerate set given once. Stability away from Γ wasn't calculated.", "The remaining notes are on the crystal's structure and ground state.", "A real form can lie above another if it is made at high pressure or temperature. DFT can also misrank two forms, as r²SCAN puts rutile above anatase, and hcp Co above bcc.", "The gap in r²SCAN is typically 20 to 30% too narrow, by our tests."], "values": {"static_permittivity": 23.8, "electronic_permittivity": 3.66, "ionic_permittivity": 20.1, "refractive_index": 1.91, "principal_refractive_indices": [1.9, 1.921, 1.921], "birefringence": 0.021, "reflectance_below_the_gap": 0.098, "electronic_polarisability_Å3_per_formula_unit": 6.65, "static_permittivity_tensor": [[27.1, 0, 0], [0, 27.1, 0], [0, 0, 17.1]], "electronic_permittivity_tensor": [[3.69, 0, 0], [0, 3.69, 0], [0, 0, 3.61]], "born_charges_e": [{"site": "Ba1", "mean": 2.9, "tensor": [[3.03, 0, 0], [0, 3.03, 0], [0, 0, 2.66]]}, {"site": "Ba2", "mean": 2.86, "tensor": [[2.95, 0, 0], [0, 2.95, 0], [0, 0, 2.69]]}, {"site": "Si1", "mean": 3.47, "tensor": [[3.11, 0, 0], [0, 3.11, 0], [0, 0, 4.19]]}, {"site": "Si2", "mean": 4.0, "tensor": [[3.89, 0, 0], [0, 3.89, 0], [0, 0, 4.22]]}, {"site": "O1", "mean": -2.37, "tensor": [[-1.88, 0, 0], [0, -3.02, 0.66], [0, 0.73, -2.2]]}, {"site": "O2", "mean": -2.16, "tensor": [[-2.15, 0.14, -0.03], [0.14, -2.0, 0.02], [0.01, -0.01, -2.34]]}], "infrared_active_frequencies_cm-1": [111, 121, 151, 157, 202, 258, 373, 396, 411, 445, 554, 599, 634, 653, 759, 802], "permittivity_that_each_adds": [0.34, 0.67, 10.3, 1.44, 2.25, 1.29, 0.02, 2.72, 0.17, 0.0, 0.16, 0.02, 0.0, 0.74, 0.0, 0.01], "other_optical_frequencies_cm-1": [123, 135, 267, 269, 307, 367, 403, 506, 555, 600, 698, 775], "highest_polar_longitudinal_frequency_cm-1": 813}, "measured": ["Measured on BaSiO3 (amorphous): refractive index 1.646 (at 589 nm).", "Measured on BaSiO3 (P212121): refractive index 1.67.", "Measured on BaSiO3 (P212121): static permittivity 11.1 (polycrystal, 92.4% dense, Hakki-Coleman resonator)."], "structure": {"cell": {"a": 5.552, "c": 19.967}, "sites": [["Ba", "3a", 0, 0, 0], ["Ba", "6c", 0, 0, 0.2135], ["Si", "3b", 0, 0, 0.5], ["Si", "6c", 0, 0, 0.3806], ["O", "9e", 0.5, 0, 0], ["O", "18h", 0.1413, 0.8587, 0.5583]], "relaxed_in": "r²SCAN", "starting_structure": "a calculated one from the Materials Project"}, "ground_state": {"method": "r²SCAN", "program": "dft", "energy_above_hull_meV_per_atom": 256, "magnetic_order": "none"}, "notes_on_the_results": {"notes": ["Of the 20.1 that the ions add to the mean permittivity, 10.3 comes from the vibration at 151 cm⁻¹ (kinetic energy 79% O and 11% Ba), 2.72 from that at 396 cm⁻¹ (60% Si and 40% O) and 2.25 from that at 202 cm⁻¹ (45% O, 33% Ba and 21% Si). The lowest vibration that adds 0.1 or more is at 111 cm⁻¹ (87% Ba), and adds 0.34. The polar vibrations' mean frequency, weighted by what each adds and taken over inverse squares, is 172 cm⁻¹.", "The lowest optical vibration's kinetic energy is 87% Ba, and the highest one's 67% Si and 33% O.", "The structure's symmetry forbids piezoelectricity.", "The remaining notes are on the crystal's structure and ground state.", "The crystal lies 256 meV per atom above another structure of this formula, one from the Materials Project in space group C2/c."]}, "run_times": {"this_property": ["r²SCAN DFPT Γ-point phonons, permittivity and Born charges with their ground state (15 atoms, 4×4×4 k-mesh, further k-points of its own for the field's response): 27 s on 16 vCPUs (AMD EPYC)."]}}